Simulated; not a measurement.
{"subject": "Segregation of B as an interstitial to the (211) twin boundary of CuAl2 (θ phase)", "series": ["Guests as interstitials at the (211) twin boundary of CuAl2 (θ phase), in which the guest changes", "B as an interstitial at the grain boundaries of CuAl2 (θ phase), in which the boundary changes"], "method": "Plane-wave PAW r²SCAN, at a cutoff of 450 eV, with no spin–orbit coupling, zero-point energy or entropy. The periodic cell has 144 sites and one guest for every 0.74 nm² of the boundary, 8.4 Å from its images. Its size is fixed, and its second boundary, whose atoms are held, is 14.1 Å away. The learned potential PET-MAD proposed forms at the boundary from 66 starts. r²SCAN relaxed 6 of those forms, mostly the likeliest to be lowest. The perfect crystal, in a cell of 96 sites, was searched likewise. Throughout, the perfect crystal included, the guest is an added atom. It may prefer another sort of site, which isn't compared here. A guest beside a vacancy wasn't tried, and a large one may lie lower there. Relaxations ran to 0.015 eV/Å, looser than the program's default, on 5 k-points with a Gaussian smearing of 0.25 eV. Each energy is a single point on 27 k-points, at a smearing of 0.15 eV, with a search for lower electronic states, extrapolated to no smearing. In those the program solves a few k-points and interpolates to the rest, which isn't its default, and the search's trials take a coarser mesh. The other cells' meshes are about as dense. The other methods are such single points on r²SCAN's lowest structures, scaled to their own volume of CuAl2: PBEsol (360 eV, lengths × 1.0011) and RPBE (360 eV, lengths × 1.0199). Neighbours are an element's atoms up to 1.25 times as far as its nearest. A Bader charge is left out where the program warned that the basins are ill-defined. A segregation energy is a form's energy less that of the guest's lowest form in the perfect crystal, so a negative one means that the boundary binds it. Whether the guest would dissolve or precipitate isn't tested.", "known_errors": "In our tests on 6 cases in conducting compounds, twice the area moved the lowest segregation energy by 0.03 eV on average (3% of the mean size, and at most 0.05 eV), and the change in the work of separation by 0.02 eV on average (2% of the mean size, and at most 0.03 eV). Harder searches on other potentials found a form over 0.05 eV lower, in the bulk or at the boundary, in 1 of 20 random cases, and on the faces in 1 of 20. The wider cells were of NiAl, RuAl and TiN, the searches were in those, ZrN and TaN, and neither had a silicide or an antisite. An added guest in a conducting compound has many forms. ", "lab_check": "Too few measurements could be compared to pass or fail our segregation energies in conducting compounds. Against the only one, a loosely measured free energy in NiAl, r²SCAN bound the guest too strongly, by 438% of the measured size.", "clean_boundary": {"method": "r²SCAN", "crystal": "θ phase", "disorientation_deg": 68.16, "energy_J_m2": 0.283, "excess_volume_A": -0.0, "work_of_separation_J_m2": 2.2, "roomiest_hole_radius_A": 2.11, "roomiest_hole_radius_in_the_bulk_A": 1.85, "repeat_in_coincidence_cells": 1, "found_by": "A search of 873 trials on interatomic potentials, ranked by the learned PET-MAD, varied the grains' slide, the boundary's number of atoms and its repeat, at the crystal's composition. r²SCAN relaxed the lowest candidates, and this is the lowest of those that ended soundly, or the simplest that ties with it."}, "in_the_perfect_crystal": [{"form": "interstitial", "r²SCAN": {"nearest_site_of_the_clean_cell_A": 1.43, "guest_to_neighbours_A": {"Al": [2.01, 2.11, 2.11, 2.31, 2.38], "Cu": [2.34, 2.34]}, "guest_Voronoi_volume_A3": 10.2, "largest_move_of_the_host_A": 0.59, "guest_Bader_charge_e": -2.77}}, {"form": "interstitial", "r²SCAN": {"nearest_site_of_the_clean_cell_A": 1.49, "guest_to_neighbours_A": {"Al": [2.07, 2.12, 2.12, 2.43, 2.44], "Cu": [2.44, 2.44, 2.44, 2.45]}, "guest_Voronoi_volume_A3": 9.8, "largest_move_of_the_host_A": 0.58, "guest_Bader_charge_e": -2.59, "above_the_lowest_eV": 0.23}}], "at_the_boundary": [{"form": "interstitial, on the plane", "such_places_per_nm2": 2.71, "r²SCAN": {"nearest_site_of_the_clean_cell_A": 1.97, "guest_to_neighbours_A": {"Al": [2.17, 2.2, 2.2, 2.23, 2.25, 2.26], "Cu": [2.27]}, "guest_Voronoi_volume_A3": 10.1, "largest_move_of_the_host_A": 0.38, "segregation_energy_eV": -0.62}}, {"form": "interstitial, 2.2 Å from the plane", "such_places_per_nm2": 2.71, "r²SCAN": {"nearest_site_of_the_clean_cell_A": 1.5, "guest_to_neighbours_A": {"Al": [2.06, 2.12, 2.13, 2.25, 2.37], "Cu": [2.22, 2.26]}, "guest_Voronoi_volume_A3": 9.9, "largest_move_of_the_host_A": 0.58, "segregation_energy_eV": -0.46}}, {"form": "interstitial, 1.2 Å from the plane", "such_places_per_nm2": 2.71, "r²SCAN": {"nearest_site_of_the_clean_cell_A": 1.69, "guest_to_neighbours_A": {"Al": [2.07, 2.13, 2.17, 2.22, 2.24], "Cu": [2.11]}, "guest_Voronoi_volume_A3": 10.3, "largest_move_of_the_host_A": 0.45, "guest_Bader_charge_e": -3.02, "segregation_energy_eV": -0.19}}, {"form": "interstitial, 2.4 Å from the plane", "such_places_per_nm2": 2.71, "r²SCAN": {"nearest_site_of_the_clean_cell_A": 1.23, "guest_to_neighbours_A": {"Al": [2.09, 2.14, 2.15, 2.27, 2.33], "Cu": [2.23, 2.31]}, "guest_Voronoi_volume_A3": 10.1, "largest_move_of_the_host_A": 0.89, "segregation_energy_eV": -0.06}}, {"form": "interstitial, 2.2 Å from the plane", "such_places_per_nm2": 2.71, "r²SCAN": {"nearest_site_of_the_clean_cell_A": 1.4, "guest_to_neighbours_A": {"Al": [2.13, 2.14, 2.14, 2.45, 2.57], "Cu": [2.36, 2.36, 2.37, 2.45]}, "guest_Voronoi_volume_A3": 9.9, "largest_move_of_the_host_A": 0.76, "segregation_energy_eV": 0.1}}, {"form": "interstitial, on the plane", "such_places_per_nm2": 2.71, "r²SCAN": {"nearest_site_of_the_clean_cell_A": 1.7, "guest_to_neighbours_A": {"Al": [2.11, 2.16, 2.2, 2.29, 2.38, 2.4], "Cu": [2.25]}, "guest_Voronoi_volume_A3": 10.8, "largest_move_of_the_host_A": 0.49, "segregation_energy_eV": 0.13}}], "lowest_form": {"segregation_energy_eV": {"r²SCAN": -0.62, "PBEsol": -0.64, "RPBE": -0.53}, "agreement": "The methods agree on the sign. In r²SCAN, PBEsol and RPBE the boundary binds the guest. They span 0.11 eV, or 17% of the largest."}, "cohesion": {"method": "The cell is parted at the weakest cut that was found for the clean boundary (others may be as weak) by 13 Å of vacuum, with a dipole correction, and relaxed. The change in the work of separation is the guest's energy on the faces less that in its lowest form at the boundary (Rice and Wang's measure), so a positive one strengthens it and a negative one embrittles it. This is ideal brittle parting, with no plasticity, and it matters only as far as the guest gathers there. r²SCAN relaxed 3 of the potential's forms on the faces.", "lab_check": "Too few measurements could be compared to pass or fail our changes to cohesion in conducting compounds. r²SCAN had the right sign for 0 of 2 guests that mechanical tests find to strengthen NiAl's boundaries, or for 2 of 2 with the guest left where the cut finds it. No other compound was checked.", "with_the_guest_in_its_lowest_form_on_or_just_under_either_face": {"form": "added, 1.2 Å beneath the outermost plane of a face that ends in Al and Cu", "r²SCAN": {"guest_to_neighbours_A": {"Cu": [2.1, 2.27], "Al": [2.11, 2.11, 2.19, 2.2, 2.42]}, "guest_Voronoi_volume_A3": 10.2, "largest_move_of_the_host_A": 0.64, "change_in_work_function_eV": -0.02, "segregation_energy_eV": -0.37}, "change_in_work_of_separation_eV_per_guest": {"r²SCAN": 0.25, "PBEsol": 0.29, "RPBE": 0.24}, "at_this_coverage": {"r²SCAN": {"J_m2": 0.05, "percent_of_the_clean_work": 2.5}}, "agreement": "The methods agree on the sign. In r²SCAN, PBEsol and RPBE it raises the work of separation of the boundary. They span 0.05 eV, or 17% of the largest."}, "with_the_guest_left_where_that_cut_finds_it": "the same form"}, "structure": {"about": "The lowest form at the boundary, relaxed in r²SCAN, in Å, from the guest outwards. The boundary is normal to z.", "cell": [[6.84, -4.802, 0.0], [1.689, 9.603, 0.0], [0.0, 0.0, 28.107]], "atoms": "B 0.00 0.00 0.00; Al -0.33 1.47 -1.56; Al 1.18 -1.24 -1.39; Al -0.13 -2.00 0.91; Al 1.36 0.23 1.74; Al -1.59 0.92 1.29; Al -1.96 -0.87 -0.72; Cu 1.87 1.19 -0.52; Al 0.70 2.86 1.01; Cu -2.48 -1.43 1.84; Cu -0.18 1.88 3.08; Al -0.35 -1.06 -3.55; Cu 3.70 0.09 0.68; Cu 1.13 -3.57 -0.54; Al -1.03 -0.46 3.71; Cu 3.44 -0.40 -1.77; Al 2.03 1.16 -3.13; Al 2.84 -2.28 1.41; Al -1.20 -3.52 -1.45; Al -3.37 1.88 -1.19; Cu -1.61 3.38 1.79; Al -1.14 3.98 -0.75; Cu -0.33 1.43 -4.05; Cu -0.99 -2.95 3.00; Cu -2.65 -1.93 -2.83; Al 2.03 3.65 -1.16; Al 1.32 -2.09 3.60; Cu 1.33 0.38 4.21; Cu -1.86 2.88 -2.88; Al -2.68 0.54 -3.57; Al 3.67 2.51 1.43; Al 0.54 -4.62 1.66; Al 1.17 -3.66 -3.11; Al 3.73 0.10 3.24; Al 2.66 -1.54 -3.89; Al 2.16 2.71 3.62; Al 0.52 3.77 -3.42; Al -2.49 2.23 3.97; Cu 1.19 0.01 -5.27; Cu -1.19 -3.40 -4.05; Cu 2.93 -4.70 0.68; Al -0.16 4.35 3.66; Al -3.32 -2.57 3.98; Al -0.17 1.91 5.60; Al -0.80 5.75 1.21; Cu 2.63 -5.22 -1.75; Cu 0.50 -4.42 4.18; Cu 2.85 -1.07 5.35; Al -1.17 0.30 -6.18; Al -2.65 -1.84 -5.42; Al 0.36 -2.35 -5.86; Al -1.00 -2.90 5.57; Al 0.48 -0.78 6.31; Al 2.87 -4.71 3.23; Al -2.52 -0.23 5.90; Al -1.81 2.97 -5.44; Al 1.19 2.47 -5.86; Al -1.83 5.35 -3.55; Al 2.83 1.39 6.02; Al 3.53 0.85 -5.77; Cu 2.70 -1.47 -6.41; Cu 0.34 -4.82 -5.23; Al 1.99 -3.41 6.01; Al -2.58 6.66 -1.20; Cu -2.51 2.24 6.53; Al 2.68 -3.95 -5.78; Al 1.33 4.03 6.30; Al -1.66 4.57 5.89; Al 1.84 -6.34 -3.85; Cu -3.35 -2.56 6.52; Cu -1.02 0.76 7.69; Al 1.21 0.10 -7.79; Al -0.32 5.10 -6.18; Cu 1.99 -5.88 5.36; Cu -2.64 1.86 -7.57; Al -1.14 -2.06 -8.07; Al 2.83 -1.03 7.92; Al 1.33 1.60 8.25; Al -0.29 2.74 -8.08; Al -1.84 -1.57 8.30; Cu -1.15 0.40 -8.73; Cu -3.49 -2.93 -7.57; Al 0.49 -3.20 8.24; Cu -1.85 -4.05 7.69; Cu 0.49 -0.74 8.85; Al -3.49 -0.46 -8.20; Al -1.00 3.23 8.30; Al 0.37 -4.72 -7.77; Al 1.86 -2.60 -8.52; Cu 1.85 -6.28 -6.39; Al 2.70 2.22 -8.52; Al -3.36 1.10 8.65; Al -2.63 4.34 -8.20; Cu 1.33 4.07 8.85; Cu 0.37 -1.04 -9.88; Al 1.99 -5.83 7.92; Cu -0.30 5.21 -8.72; Al -1.01 0.77 10.22; Cu 1.98 -2.19 10.06; Al 0.42 1.44 -10.45; Al -2.64 1.92 -10.11; Cu 1.21 3.77 -9.89; Al -2.51 5.90 8.64; Cu 2.82 2.62 10.06; Al 2.72 -0.16 -10.42; Al 1.95 0.28 10.70; Al -0.43 -3.37 -10.45; Al -1.99 -0.73 -10.87; Al -3.48 -2.87 -10.11; Al -3.37 -1.33 10.49; Al -1.86 -4.03 10.22; Al -0.35 -1.93 10.97; Al -2.53 3.48 10.49; Al 0.49 2.87 10.97; Cu 1.89 -2.48 -11.07; Cu 2.74 2.32 -11.07; Al -1.14 4.07 -10.86; Al 1.10 -4.52 10.70; Al 1.88 -4.97 -10.42; Cu -3.36 1.15 11.20; Cu -1.84 -0.41 12.25; Al 0.37 -0.88 -12.42; Al -1.05 1.68 -12.63; Cu -3.48 0.79 -12.30; Cu -2.52 5.95 11.19; Al 2.00 -2.08 12.63; Al 0.39 0.33 12.97; Cu -1.00 4.39 12.25; Al 1.21 3.92 -12.42; Al -1.89 -3.13 -12.63; Al -1.88 2.13 12.91; Al 2.84 2.72 12.63; Al 1.87 1.29 -13.10; Al 3.39 -1.57 -12.80; Al -2.72 -2.67 12.91; Cu -1.97 -0.68 -13.41; Al 1.03 -3.51 -13.10; Cu -0.34 -2.05 13.53; Al -0.45 -4.48 12.97; Al 3.59 0.07 13.27; Cu -2.64 5.59 -12.30; Cu 0.50 2.75 13.53; Cu -1.12 4.12 -13.41; Al 2.75 -4.73 13.27; Al 2.55 -6.38 -12.80"}, "run_times": ["relaxations with the learned potential PET-MAD, which propose the guest's sites, 3 runs (96 to 144 atoms): 154 to 439 s each on 16 vCPUs (AMD EPYC).", "r²SCAN relaxation, 27 runs (96 to 145 atoms): 84 to 626 s each on 8 vCPUs (AMD EPYC, Intel Xeon).", "r²SCAN single point, with a search for lower electronic states, in the DFT code, 3 runs (96 to 97 atoms): 322 to 406 s each on 8 vCPUs (AMD EPYC).", "PBEsol stresses of the perfect crystal, for its lattice, in the DFT code (6 atoms): 51 s on 16 vCPUs (AMD EPYC).", "PBEsol single point, with a search for lower electronic states, in the DFT code, 2 runs (96 to 97 atoms): 158 to 214 s each on 8 vCPUs (AMD EPYC).", "RPBE stresses of the perfect crystal, for its lattice, in the DFT code (6 atoms): 49 s on 16 vCPUs (AMD EPYC).", "RPBE single point, with a search for lower electronic states, in the DFT code, 2 runs (96 to 97 atoms): 138 to 186 s each on 8 vCPUs (AMD EPYC).", "r²SCAN single point, with a search for lower electronic states, in the DFT code (144 atoms): 36 s on one H100.", "r²SCAN single point, with a search for lower electronic states, in the DFT code, 6 runs (145 atoms): 571 to 709 s each on 16 vCPUs (AMD EPYC).", "PBEsol single point, with a search for lower electronic states, in the DFT code, 3 runs (144 to 145 atoms): 15 to 20 s each on one H200.", "RPBE single point, with a search for lower electronic states, in the DFT code, 3 runs (144 to 145 atoms): 17 to 21 s each on one H200.", "r²SCAN single point, with a search for lower electronic states, in the DFT code, 2 runs (144 to 145 atoms): 42 to 44 s each on one H200.", "PBEsol single point, with a search for lower electronic states, in the DFT code (144 atoms): 22 s on one H100.", "RPBE single point, with a search for lower electronic states, in the DFT code (144 atoms): 27 s on one H100."]}